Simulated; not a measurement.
{"formula": "CsCuCrTe2Se", "space_group": "P2_1/m", "property": "plasma frequency and Fermi velocity", "method": {"name": "r²SCAN+rVV10", "program": "The DFT code and BoltzTraP2 26.3.1", "known_error": "In our tests on 28 metals, its plasma frequencies missed the measured ones by 13% in the median and were mostly too high, most of all in the magnets Fe and FeSn, at 1.7 and 2.6 times the measured."}, "notes": ["BoltzTraP2 interpolated the bands from 10257 irreducible k-points. The sums over the Fermi surface are at 300 K, without spin–orbit coupling. The plasma frequency is Drude's, unscreened. All electrons are taken to have one mean free path λ, which isn't calculated. Correlations that make electrons heavier are left out.", "These are the figures of the magnetic order that is given, and can change much with that order.", "The remaining notes are on the crystal's structure and ground state.", "Without a U, r²SCAN+rVV10 can turn an insulating sulfide or selenide with moments into a metal, as r²SCAN did GaV₄S₈ in our tests, though most such metals had no gap in HSE06 either.", "r²SCAN+rVV10 can give a metal moments that are too large, or that the real one lacks, and can choose the wrong order."], "caution": "Some of these results are doubtful; see the notes after them.", "values": {"plasma_frequency_eV": 2.09, "rms_fermi_velocity_1e5_m_per_s": 4.2, "resistivity_times_mean_free_path_1e-16_ohm_m2": 51.9, "lowest_plasma_frequency_eV": 0.18, "highest_plasma_frequency_eV": 3.09, "resistivity_times_mean_free_path_along_best_axis_1e-16_ohm_m2": 24.9, "resistivity_times_mean_free_path_along_worst_axis_1e-16_ohm_m2": null, "spin_polarisation_of_current_percent": -5}, "structure": {"cell": {"a": 9.617, "b": 3.876, "c": 10.54, "beta": 118.37}, "sites": [["Cs", "2e", 0.0337, 0.25, 0.2286], ["Cu", "2e", 0.5253, 0.25, 0.5973], ["Cr", "2e", 0.4691, 0.25, 0.1532], ["Te", "2e", 0.3364, 0.25, 0.8594], ["Te", "2e", 0.6724, 0.25, 0.4457], ["Se", "2e", 0.7068, 0.25, 0.8506]], "relaxed_in": "r²SCAN+rVV10", "starting_structure": "a calculated one from the Open Quantum Materials Database"}, "ground_state": {"method": "r²SCAN+rVV10", "program": "dft", "energy_above_hull_meV_per_atom": 36, "magnetic_order": "ferromagnetic", "kind_of_order_is_decided_in_this_method": false}, "notes_on_the_results": {"notes": ["The plasma frequency is 3.09 eV along b, 1.89 along c and 0.18 normal to the bc plane, with a root mean square of 2.09.", "The resistivity times λ is 24.9 × 10⁻¹⁶ Ω m² along b, 57.5 along c and 4400 normal to the bc plane, with a harmonic mean of 51.9. A product of over 999 isn't given as a value, since it is only rough, and the k-mesh's noise can make it far too low.", "The mean plasma frequency is 1.45 eV for the majority spin and 1.51 eV for the minority spin, which add in squares. In these sums the two spins have 0.19 and 0.09 states per eV and atom, with root-mean-square velocities of 3.52 and 5.35 × 10⁵ m/s. With one relaxation time, the current's spin polarisation is 5%, in favour of the minority spin.", "A plasma frequency under 0.2 eV may be mostly the k-mesh's noise.", "The remaining notes are on the crystal's structure and ground state.", "The magnetic order is undecided, since the lowest states are too close to rank with confidence."]}, "run_times": {"this_property": ["r²SCAN+rVV10 single point with band energies, 35 runs (12 atoms, 280 k-points, spin-polarised): from 44 s (bands at 72 k-points) to 2.5 min (bands at 570 k-points) on 16 vCPUs, summing to 55 min.", "BoltzTraP2, band interpolation and Boltzmann transport, 4 runs (12 atoms, 10 bands): from 2 s (72 irreducible k-points) to 11 s (1,278 irreducible k-points) on 4 vCPUs (AMD EPYC), summing to 21 s.", "BoltzTraP2, band interpolation and Boltzmann transport, 2 runs (12 atoms, 10 bands): 35 s (3,536 irreducible k-points) and 4.7 min (10,257 irreducible k-points) on 32 vCPUs (AMD EPYC).", "Together these used 18 vCPU-hours."]}}